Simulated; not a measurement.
{"formula": "NbFe4B2", "space_group": "Cmmm", "property": "magnetic ground state among collinear orders", "method": {"name": "r²SCAN", "program": "dft", "known_error": "On metals of V to Ni other than oxides and halides in our tests, it told rightly whether a magnet has a net moment or is an antiferromagnet in 82 of 96, made strong magnets' net moments 14% too large on average, and gave moments to 13 of 22 that have no magnetic order. Its competing phases and elements may have used any of our builds. Put on one zero, their energies agreed within 0.13 meV per atom in nine of ten, but about one magnetic run in fifty ended in another state."}, "notes": ["The moments are spins alone, and a site's is that within a sphere whose radius is about 0.4 of its atom's shortest bond.", "A label such as Fe1 counts that element's sites, in the structure's order.", "The polarisation is averaged over about 0.1 eV.", "Moments that are too large can reverse the polarisation's sign, as they do in iron.", "r²SCAN puts the magnetic metals Cr, Fe and Co too low in energy beside many of their compounds, so one that has been made can seem unstable, most of all where that element is among its competing phases.", "In our tests r²SCAN made most magnetic metals' net moments too large, a few by over half. A weak moment can be several times too large, and even a large one may not be real."], "caution": "Some of these results are doubtful; see the notes after them.", "structure": {"cell": {"a": 3.539, "b": 13.269, "c": 3.15}, "sites": [["Nb", "2a", 0, 0, 0], ["Fe", "4i", 0, 0.3255, 0], ["Fe", "4j", 0, 0.172, 0.5], ["B", "4j", 0, 0.435, 0.5]], "relaxed_in": "r²SCAN", "starting_structure": "a calculated one from the Alexandria database"}, "values": {"magnetic_order": "ferromagnetic", "kind_of_order_is_decided_in_this_method": true, "net_moment_μB_per_formula_unit": 9.38, "magnetisation_T": 1.48, "site_moments_μB": {"Nb": -0.11, "Fe1": 2.4, "Fe2": 2.53, "B": -0.07}, "spin_polarisation_at_fermi_level_percent": 18, "list_of_orders": [{"order": "parallel spins", "energy_meV_per_magnetic_atom": 0}, {"order": "spins opposed in none of the Fe1–Fe2 pairs at 2.37 Å, none at 2.58 Å and all of the Fe2–Fe2 pairs at 4.57 Å", "energy_meV_per_magnetic_atom": 8.5}, {"order": "spins opposed in none of the Fe1–Fe2 pairs at 2.37 Å, all at 2.58 Å and all of the Fe2–Fe2 pairs at 4.57 Å", "energy_meV_per_magnetic_atom": 98}, {"order": "spins opposed in all of the Fe1–Fe2 pairs at 2.37 Å, none at 2.58 Å and none of the Fe2–Fe2 pairs at 4.57 Å (2.0 μB on Fe)", "energy_meV_per_magnetic_atom": 398}]}, "ground_state": {"method": "r²SCAN", "program": "dft", "energy_above_hull_meV_per_atom": 74}, "notes_on_the_results": {"notes": ["By their coarse meshes of k-points, the list's energies can be several meV off.", "This is the lowest state found from 31 collinear starts. The list's distances and energies, per Fe, are from rougher runs with fewer k-points, on the structure relaxed from parallel spins. With the two compared states relaxed and with the full k-points, the best other state lies 9.2 meV per Fe higher. The list leaves out further states, from +101 up."]}}